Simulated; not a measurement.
{"formula": "Cs2Ti2S9", "space_group": "R3", "property": "spin–orbit splittings at the band edges", "method": {"name": "r²SCAN with spin–orbit coupling", "program": "dft", "known_error": "In our tests on 11 semiconductors with no atom heavier than tellurium, r²SCAN's split-off energies were typically 5% under the measured ones (in Carrier and Wei, arXiv:cond-mat/0403409), while its gaps are usually too narrow, and its spin splittings have had only one test against measurement (Sakano et al., arXiv:1205.3005)."}, "notes": ["The bands, and so the gap, were made self-consistent with spin–orbit coupling, with no atom moved.", "Coordinates of k are in the reciprocal axes of the conventional cell.", "The remaining notes are on the crystal's structure and ground state.", "The gap in r²SCAN+rVV10 is typically 20 to 30% too narrow, by our tests."], "structure": {"cell": {"a": 13.528, "c": 19.827}, "sites": [["Cs", "3a", 0, 0, 0], ["Cs", "3a", 0, 0, 0.2342], ["Cs", "3a", 0, 0, 0.5725], ["Cs", "9b", 0.0158, 0.642, 0.4328], ["Ti", "9b", 0.0199, 0.3786, 0.8827], ["Ti", "9b", 0.0201, 0.3418, 0.0455], ["S", "9b", 0.0091, 0.1781, 0.7118], ["S", "9b", 0.0161, 0.4815, 0.6172], ["S", "9b", 0.0244, 0.2013, 0.8792], ["S", "9b", 0.0397, 0.4674, 0.302], ["S", "9b", 0.0573, 0.2453, 0.4693], ["S", "9b", 0.0738, 0.5226, 0.9672], ["S", "9b", 0.1373, 0.4684, 0.7871], ["S", "9b", 0.1603, 0.7755, 0.2352], ["S", "9b", 0.1815, 0.0625, 0.4072]], "relaxed_in": "r²SCAN+rVV10", "starting_structure": "a measured one from the Crystallography Open Database"}, "values": {"r²SCAN_gap_without_the_coupling_eV": 1.25, "r²SCAN_gap_with_the_coupling_eV": 1.25, "valence_top_at": "near k = (0.17, 0.42, 0)", "conduction_bottom_at": "Γ", "valence_spin_splitting_meV": 3, "conduction_spin_splitting_meV": 0, "conduction_spin_splitting_coefficient_α_eV_Å": "under 0.05"}, "ground_state": {"method": "r²SCAN+rVV10", "program": "dft", "energy_above_hull_meV_per_atom": 4, "magnetic_order": "none"}, "notes_on_the_results": {"notes": ["Without the coupling, neither edge is a threefold level that lies clear of the other bands, so no split-off energy is given.", "Spins at the valence edge: the band's two branches lie 2.9 meV apart. The edge lies 0.176 Å⁻¹ from the zone-boundary point k = (0.5, 0, 0.5), where time reversal makes them meet, and 129 meV higher than the band there. That is more than the splitting, so the edge has been moved by something else, and no linear coefficient describes it. Close to that point the band's branches part by 2αk, with α of 0.20 eV Å roughly along [0 0 1] and next to nothing across it, which doesn't count as the edge's.", "Spins at the conduction edge: the band's two branches lie within 1 meV of each other. Near Γ they have no splitting that is linear in k, or one with a coefficient under 0.05 eV Å."]}, "run_times": {"this_property": ["r²SCAN single point, 2 runs (39 atoms): 12 s (3×3×3 k-mesh) and 15 s (50 k-points) on 16 vCPUs (AMD EPYC).", "r²SCAN single point with band energies, 2 runs (39 atoms, 3×3×3 k-mesh): 31 s (bands at 29 k-points) and 40 s (bands at 34 k-points) on 16 vCPUs (AMD EPYC).", "r²SCAN+SOC single point with band energies (39 atoms, 3×3×3 k-mesh, with a search for the band edges over many further k-points): 3.4 min on 16 vCPUs (AMD EPYC).", "Together these used 80 vCPU-minutes."]}}